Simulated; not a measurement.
{"formula": "AlNS2Cl6", "space_group": "P2_1/m", "property": "electric field gradients and quadrupole couplings", "method": {"name": "r²SCAN+rVV10", "program": "dft", "known_error": "In our tests on 74 crystals, 83 quadrupole couplings of various elements lay typically 10% from the measured ones, and within 25% four times in five, though small ones can be far off."}, "notes": ["The gradients are for atoms at rest. Vzz is the tensor's principal value of largest size. A coupling is the size of eQVzz/h, for the isotope's tabulated quadrupole moment Q (Stone, IAEA, INDC(NDS)-0833, 2021). A site's number counts its element's sites in the structure's order.", "The remaining notes are on the crystal's structure and ground state.", "In a crystal of molecules, the gap in r²SCAN+rVV10 was typically 35 to 45% narrower than by G₀W₀ in our tests."], "caution": "Some of these results are doubtful; see the notes after them.", "values": {"sites": {"Al1": {"Vzz_1e21_V_per_m2": 0.43, "asymmetry": 0.89, "isotope": "27Al", "quadrupole_coupling_size_MHz": 1.53, "highest_NQR_line_MHz": 0.412}, "Al2": {"Vzz_1e21_V_per_m2": 0.42, "asymmetry": 0.63, "isotope": "27Al", "quadrupole_coupling_size_MHz": 1.48, "highest_NQR_line_MHz": 0.418}, "N": {"Vzz_1e21_V_per_m2": -8.49, "asymmetry": 0.02, "isotope": "14N", "quadrupole_coupling_size_MHz": 4.2, "highest_NQR_line_MHz": 3.17}, "S1": {"Vzz_1e21_V_per_m2": 20.0, "asymmetry": 0.85, "isotope": "33S", "quadrupole_coupling_size_MHz": 33.6, "highest_NQR_line_MHz": 18.7}, "S2": {"Vzz_1e21_V_per_m2": 20.2, "asymmetry": 0.89, "isotope": "33S", "quadrupole_coupling_size_MHz": 34.0, "highest_NQR_line_MHz": 19.1}, "Cl1": {"Vzz_1e21_V_per_m2": 10.0, "asymmetry": 0.24, "Vzz_axis": "towards a neighbouring Al", "isotope": "35Cl", "quadrupole_coupling_size_MHz": 19.8, "highest_NQR_line_MHz": 9.98}, "Cl2": {"Vzz_1e21_V_per_m2": 10.4, "asymmetry": 0.1, "Vzz_axis": "along a (towards a neighbouring Al)", "isotope": "35Cl", "quadrupole_coupling_size_MHz": 20.5, "highest_NQR_line_MHz": 10.3}, "Cl3": {"Vzz_1e21_V_per_m2": 11.6, "asymmetry": 0.01, "Vzz_axis": "towards a neighbouring Al", "isotope": "35Cl", "quadrupole_coupling_size_MHz": 23.0, "highest_NQR_line_MHz": 11.5}, "Cl4": {"Vzz_1e21_V_per_m2": 9.92, "asymmetry": 0.1, "Vzz_axis": "towards a neighbouring Al", "isotope": "35Cl", "quadrupole_coupling_size_MHz": 19.6, "highest_NQR_line_MHz": 9.81}, "Cl5": {"Vzz_1e21_V_per_m2": 11.9, "asymmetry": 0.14, "Vzz_axis": "towards a neighbouring Al", "isotope": "35Cl", "quadrupole_coupling_size_MHz": 23.6, "highest_NQR_line_MHz": 11.8}, "Cl6": {"Vzz_1e21_V_per_m2": 11.2, "asymmetry": 0.01, "Vzz_axis": "towards a neighbouring Al", "isotope": "35Cl", "quadrupole_coupling_size_MHz": 22.2, "highest_NQR_line_MHz": 11.1}, "Cl7": {"Vzz_1e21_V_per_m2": 36.0, "asymmetry": 0.06, "Vzz_axis": "towards a neighbouring S", "isotope": "35Cl", "quadrupole_coupling_size_MHz": 71.0, "highest_NQR_line_MHz": 35.5}, "Cl8": {"Vzz_1e21_V_per_m2": 36.2, "asymmetry": 0.09, "Vzz_axis": "towards a neighbouring S", "isotope": "35Cl", "quadrupole_coupling_size_MHz": 71.6, "highest_NQR_line_MHz": 35.8}}}, "structure": {"cell": {"a": 6.012, "b": 13.46, "c": 12.434, "beta": 97.53}, "sites": [["Al", "2e", 0.0121, 0.25, 0.0343], ["Al", "2e", 0.1691, 0.25, 0.518], ["N", "4f", 0.2568, 0.5564, 0.7572], ["S", "4f", 0.2451, 0.0206, 0.8472], ["S", "4f", 0.3638, 0.6002, 0.662], ["Cl", "2e", 0.047, 0.25, 0.3467], ["Cl", "2e", 0.5285, 0.25, 0.5361], ["Cl", "2e", 0.6901, 0.25, 0.0876], ["Cl", "2e", 0.9696, 0.25, 0.8592], ["Cl", "4f", 0.0543, 0.1177, 0.5886], ["Cl", "4f", 0.1849, 0.1154, 0.0902], ["Cl", "4f", 0.3684, 0.0179, 0.3659], ["Cl", "4f", 0.4974, 0.6172, 0.1487]], "relaxed_in": "r²SCAN+rVV10", "starting_structure": "a measured one from the Crystallography Open Database"}, "ground_state": {"method": "r²SCAN+rVV10", "program": "dft", "energy_above_hull_meV_per_atom": 58, "magnetic_order": "none"}, "notes_on_the_results": {"notes": ["By Löwdin's projections, Cl5's p orbital along the axis of Vzz holds 1.72 electrons, and the two across it 1.91 each on average; Cl7's p orbital along the axis of Vzz holds 1.27 electrons, and the two across it 1.91 each on average; Cl8's p orbital along the axis of Vzz holds 1.27 electrons, and the two across it 1.91 each on average. These counts move charge from anions to cations, so they compare only between sites with like neighbours, and to about 0.03 electron. In our tests such counts followed large changes of a gradient, but not always those of about 10%.", "Where the asymmetry is near 1, Vzz's sign and axis say little.", "The remaining notes are on the crystal's structure and ground state.", "Its volume ends 6% smaller than in the measured structure from which it began. The calculation leaves out thermal and zero-point expansion."]}, "run_times": {"this_property": ["r²SCAN+rVV10 single point with electric field gradients (40 atoms, 40 k-points): 39 s on 16 vCPUs (Intel Xeon).", "r²SCAN+rVV10 single point (40 atoms, 40 k-points): 47 s on 16 vCPUs (Intel Xeon).", "Together these used 23 vCPU-minutes."]}}